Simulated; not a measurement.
{"material": "amorphous SiO₂/largely crystalline HfO₂ with an oxide layer of 75% Ge and 25% Sc", "family": "dipole layers between amorphous silica and largely crystalline hafnia", "design": {"dopant": "Ge", "codopant": "Sc", "share": 25}, "added_cations_1e14_per_cm2": {"Ge": 5.44, "Sc": 1.81}, "method": "Learned potentials made this structure. NEP89 quenched the two films, and PET-MAD relaxed them, and then, with every mass set to 25 u, melted the middle of the stack at 5000 K, held it at 3200 K for 4.5 ps, cooled it to 1400 K in 9 ps and then to 100 K, and relaxed it. r²SCAN at 500 eV (PAW, Γ point, dipole correction) then relaxed it for up to 12 steps, towards 0.12 eV/Å. Atoms tagged 0 stayed where the potentials put them, and those tagged 2 moved as one body. The undoped stacks' and crystalline oxides' values were calculated beforehand in the DFT code, with the same PAW files. A threshold shift is the vacuum step of a blank, which is the same stack with a layer of HfO₂, less this stack's.", "check_against_measurements": "This method missed its check: for six elements, differences between mean shifts were 0.32 V off, where 0.25 was allowed and predicting no change gives 0.44. That supports a large change's direction, and not its size. The other quantities are unchecked. No measured shift was compared for Ge. Measured with Sc alone, in other stacks: −0.05 V for a whole film of its oxide, with fixed charge taken out (Adachi et al., ECS Transactions 11(4), 157, 2007).", "limits": "There is no silicon channel, gate metal or fixed charge, and the layer was put at the interface by hand. The potentials have no explicit long-range electrostatics. PET-MAD's energies favour large dipoles more than r²SCAN's do, so it probably exaggerates differences between layers. The slab's free faces can set its gap. The melt's height is fixed by an assumed volume for each oxide, which the added thickness mostly repeats.", "note": "This is one small glass. Its step scatters from glass to glass by 0.6 to 1.2 V, depending on the layer, so only the mean of many is a prediction. A state's shares are as the DFT code divides it among the atoms, and another division would give other shares.", "zero_of_the_shifts": "The blank only adds HfO₂ to HfO₂, which should shift nothing, yet its vacuum step lies 0.26 ± 0.05 V from that of the stack with no layer, for an unknown cause. So the zero of these shifts is unsure by about that much, and those from the blank were mostly more negative than the measured ones. This layer's mean shift is negative from the blank and positive from the stack with no layer, so the calculation doesn't show which way it moves a threshold.", "threshold_shift_of_all_cells_V": {"mean": -0.176, "standard_error": 0.079, "cells": 125, "mean_from_the_stack_with_no_layer": 0.093}, "r2SCAN": {"vacuum_step_hafnia_less_silica_eV": -1.705, "slab_gap_eV": 3.988, "highest_filled_state_shares": {"Si": 0.0, "O": 0.95, "Hf": 0.05, "Ge": 0.0, "Sc": 0.0}, "lowest_empty_state_shares": {"Si": 0.0, "O": 0.47, "Hf": 0.49, "Ge": 0.03, "Sc": 0.01}, "threshold_shift_V": 0.312, "largest_force_left_eV_per_angstrom": 0.088, "dopants": {"Ge": {"effective_coordination_number": 4.26, "oxygen_bond_angstrom": 1.793, "share_of_its_oxygens_on_Si": 0.05, "share_of_its_oxygens_on_Hf": 0.82}, "Sc": {"effective_coordination_number": 5.25, "oxygen_bond_angstrom": 2.114, "share_of_its_oxygens_on_Si": 0.17, "share_of_its_oxygens_on_Hf": 0.92}}, "Si_O_Si_bridges": 46, "oxygens_on_one_Si": 4, "O_O_bonds": 0}, "structure_from_the_learned_potentials": {"cell_angstrom": [10.5, 10.5, 29.0], "elements": "Si O O O O O O O O O Si Si O Si O O O O O Si O O Si Si Si O O Si O O O O O Si Si Si Si O O O Si O Si O O Si O Si O O O O O O O Si Si O O Si O Si Si O O Si O O O O O Si Hf Hf O Hf Hf O O O Hf O Hf O O O O O O O O O O O Hf Hf O O O O O O O O O O O Hf O O O Hf O Hf Hf O Hf O O Hf O Hf Hf O O Hf O O Hf O O Hf Hf O Hf O O O Hf O Hf O O Hf O O O O O O Ge Ge Sc Ge O Ge O O O O O O O O Ge Ge Sc", "tags": "01001000000011111010000110011010001111010101011010101011001001100001111011121212221222222221112211222112122112121211121212221112211121211112122111111111111111111111111", "positions_angstrom": [[1.001, 0.464, 6.245], [0.547, 7.462, 11.807], [0.733, 9.462, 5.618], [10.414, 1.648, 5.903], [0.931, 9.044, 9.738], [9.079, 9.995, 8.582], [3.467, 5.588, 7.457], [7.79, 6.24, 5.257], [2.524, 7.428, 5.632], [0.857, 7.606, 7.57], [3.625, 1.691, 6.708], [9.263, 5.832, 5.84], [9.415, 5.304, 11.966], [4.185, 9.416, 11.589], [6.567, 1.432, 12.274], [7.356, 3.844, 12.116], [7.172, 6.52, 11.689], [1.061, 4.887, 7.806], [2.671, 8.923, 11.786], [0.24, 6.236, 8.2], [2.949, 3.075, 7.195], [9.174, 3.035, 7.936], [0.988, 7.881, 5.967], [7.928, 5.142, 11.34], [2.915, 5.393, 10.863], [4.939, 6.402, 5.309], [7.831, 2.153, 5.879], [0.042, 0.988, 11.883], [10.426, 6.213, 9.755], [4.55, 7.909, 7.389], [4.855, 1.749, 10.322], [6.599, 3.22, 7.936], [0.977, 0.293, 7.851], [2.572, 4.368, 8.069], [7.798, 2.314, 11.726], [0.11, 10.299, 9.114], [0.216, 5.942, 11.323], [7.407, 8.94, 10.426], [10.41, 6.859, 5.247], [4.259, 0.272, 12.461], [3.802, 6.824, 6.424], [7.898, 2.271, 10.103], [9.294, 2.764, 6.313], [7.93, 4.8, 9.736], [5.089, 1.95, 6.041], [6.414, 7.749, 10.968], [2.993, 4.311, 9.631], [7.906, 3.385, 8.914], [1.295, 1.868, 12.386], [3.947, 0.714, 7.942], [4.245, 2.734, 12.884], [9.305, 6.053, 7.464], [0.051, 0.931, 10.258], [6.349, 5.993, 7.419], [1.489, 5.005, 11.606], [4.997, 1.632, 11.958], [7.565, 9.588, 8.913], [6.233, 4.165, 5.482], [2.568, 6.888, 10.195], [6.339, 5.727, 5.812], [6.504, 0.295, 8.687], [4.957, 0.547, 9.197], [1.674, 8.119, 10.806], [2.498, 0.951, 5.797], [7.126, 8.416, 7.894], [6.422, 2.822, 6.35], [9.533, 4.225, 5.587], [8.445, 7.175, 16.355], [5.654, 7.121, 9.689], [4.112, 5.41, 11.91], [4.445, 9.734, 10.014], [5.906, 7.376, 8.124], [2.063, 0.115, 16.235], [2.646, 6.886, 20.101], [3.481, 1.582, 15.706], [8.795, 7.067, 23.324], [5.297, 3.642, 19.755], [1.791, 8.322, 21.74], [6.088, 4.21, 14.829], [1.795, 0.347, 21.935], [3.544, 9.734, 22.224], [5.294, 8.322, 21.742], [8.678, 3.106, 19.531], [0.047, 5.918, 23.748], [3.544, 3.111, 23.695], [8.794, 5.595, 21.938], [0.044, 8.357, 23.697], [5.292, 3.071, 21.738], [7.04, 3.11, 23.694], [7.044, 8.36, 23.699], [3.545, 0.67, 23.748], [6.351, 1.926, 16.729], [3.521, 4.877, 20.167], [6.677, 2.187, 19.322], [3.544, 4.482, 22.223], [0.044, 9.732, 22.226], [6.299, 8.601, 17.688], [4.91, 3.957, 17.636], [0.045, 3.109, 23.693], [7.043, 0.67, 23.753], [1.795, 3.072, 21.738], [0.972, 6.704, 19.295], [0.368, 9.781, 16.828], [3.545, 5.92, 23.751], [3.645, 2.41, 19.259], [8.793, 8.322, 21.742], [5.296, 0.346, 21.934], [1.85, 5.957, 15.358], [0.038, 1.688, 20.054], [5.293, 5.596, 21.935], [6.255, 5.805, 17.198], [7.044, 9.732, 22.228], [3.987, 6.04, 15.467], [1.796, 7.067, 23.322], [4.384, 8.894, 18.27], [10.281, 9.371, 20.079], [10.371, 0.247, 18.598], [8.793, 0.346, 21.939], [5.024, 0.284, 18.314], [5.295, 1.817, 23.322], [0.077, 4.291, 19.975], [8.794, 1.818, 23.323], [5.294, 7.067, 23.324], [7.042, 5.921, 23.748], [8.228, 6.994, 19.172], [4.473, 1.921, 17.38], [4.072, 6.84, 18.466], [0.045, 0.67, 23.749], [1.795, 1.819, 23.322], [1.585, 7.526, 14.185], [8.711, 4.435, 17.954], [7.095, 3.78, 16.388], [7.043, 4.483, 22.223], [8.852, 9.286, 17.981], [0.045, 4.483, 22.223], [3.358, 8.84, 19.963], [7.322, 9.717, 20.06], [0.918, 1.953, 15.324], [0.141, 5.385, 17.996], [1.797, 5.597, 21.932], [1.593, 2.749, 19.506], [3.54, 8.361, 23.694], [8.793, 3.071, 21.74], [2.44, 2.227, 13.908], [0.586, 3.311, 17.741], [7.094, 4.458, 20.157], [8.828, 1.467, 18.216], [2.394, 5.242, 17.269], [0.171, 4.841, 15.771], [0.063, 9.948, 12.405], [8.668, 8.587, 19.801], [10.39, 3.133, 16.049], [7.083, 0.361, 18.283], [0.73, 9.026, 13.767], [9.744, 8.838, 14.705], [9.806, 8.338, 16.399], [5.332, 8.357, 12.018], [1.898, 10.278, 14.29], [2.52, 4.191, 14.297], [9.177, 1.767, 12.339], [1.747, 1.022, 18.146], [3.256, 9.175, 16.741], [8.737, 2.928, 15.645], [0.534, 7.086, 16.746], [7.276, 7.156, 17.631], [4.246, 5.607, 17.178], [4.524, 4.71, 13.743]]}, "structure_after_r2SCAN": {"cell_angstrom": [10.5, 10.5, 29.0], "elements": "Si O O O O O O O O O Si Si O Si O O O O O Si O O Si Si Si O O Si O O O O O Si Si Si Si O O O Si O Si O O Si O Si O O O O O O O Si Si O O Si O Si Si O O Si O O O O O Si Hf Hf O Hf Hf O O O Hf O Hf O O O O O O O O O O O Hf Hf O O O O O O O O O O O Hf O O O Hf O Hf Hf O Hf O O Hf O Hf Hf O O Hf O O Hf O O Hf Hf O Hf O O O Hf O Hf O O Hf O O O O O O Ge Ge Sc Ge O Ge O O O O O O O O Ge Ge Sc", "tags": "01001000000011111010000110011010001111010101011010101011001001100001111011121212221222222221112211222112122112121211121212221112211121211112122111111111111111111111111", "positions_angstrom": [[1.001, 0.464, 6.245], [0.549, 7.482, 11.792], [0.733, 9.462, 5.618], [10.414, 1.648, 5.903], [0.921, 9.065, 9.74], [9.079, 9.995, 8.582], [3.467, 5.588, 7.457], [7.79, 6.24, 5.257], [2.524, 7.428, 5.632], [0.857, 7.606, 7.57], [3.625, 1.691, 6.708], [9.263, 5.832, 5.84], [9.415, 5.318, 11.963], [4.191, 9.427, 11.587], [6.542, 1.46, 12.285], [7.355, 3.86, 12.113], [7.171, 6.525, 11.684], [1.061, 4.887, 7.806], [2.677, 8.928, 11.77], [0.24, 6.236, 8.2], [2.949, 3.075, 7.195], [9.174, 3.035, 7.936], [0.988, 7.881, 5.967], [7.932, 5.151, 11.333], [2.904, 5.415, 10.834], [4.939, 6.402, 5.309], [7.831, 2.153, 5.879], [0.03, 1.033, 11.852], [10.409, 6.24, 9.75], [4.55, 7.909, 7.389], [4.84, 1.761, 10.318], [6.599, 3.22, 7.936], [0.977, 0.293, 7.851], [2.572, 4.368, 8.069], [7.777, 2.326, 11.722], [0.103, 10.314, 9.111], [0.209, 5.965, 11.313], [7.411, 8.942, 10.425], [10.41, 6.859, 5.247], [4.25, 0.288, 12.456], [3.802, 6.824, 6.424], [7.874, 2.274, 10.102], [9.294, 2.764, 6.313], [7.942, 4.799, 9.734], [5.089, 1.95, 6.041], [6.415, 7.758, 10.969], [3.001, 4.311, 9.629], [7.906, 3.385, 8.914], [1.273, 1.924, 12.36], [3.947, 0.714, 7.942], [4.221, 2.773, 12.866], [9.305, 6.053, 7.464], [0.048, 0.973, 10.228], [6.349, 5.993, 7.419], [1.484, 5.026, 11.581], [4.974, 1.655, 11.954], [7.565, 9.588, 8.913], [6.233, 4.165, 5.482], [2.554, 6.901, 10.16], [6.339, 5.727, 5.812], [6.504, 0.295, 8.687], [4.959, 0.555, 9.197], [1.676, 8.134, 10.787], [2.498, 0.951, 5.797], [7.126, 8.416, 7.894], [6.422, 2.822, 6.35], [9.533, 4.225, 5.587], [8.403, 7.265, 16.319], [5.652, 7.128, 9.69], [4.097, 5.457, 11.885], [4.456, 9.741, 10.014], [5.906, 7.376, 8.124], [2.031, 0.182, 16.209], [2.618, 6.983, 20.084], [3.442, 1.646, 15.672], [8.767, 7.153, 23.291], [5.267, 3.735, 19.719], [1.763, 8.407, 21.707], [6.059, 4.28, 14.795], [1.766, 0.433, 21.901], [3.516, 9.82, 22.19], [5.265, 8.408, 21.709], [8.645, 3.195, 19.498], [0.019, 6.003, 23.714], [3.515, 3.196, 23.662], [8.766, 5.681, 21.905], [0.016, 8.443, 23.663], [5.264, 3.157, 21.705], [7.012, 3.195, 23.661], [7.015, 8.446, 23.666], [3.517, 0.756, 23.715], [6.312, 2.019, 16.686], [3.491, 4.961, 20.141], [6.632, 2.274, 19.283], [3.516, 4.568, 22.19], [0.016, 9.818, 22.193], [6.258, 8.682, 17.648], [4.862, 4.042, 17.601], [0.016, 3.195, 23.66], [7.015, 0.756, 23.72], [1.766, 3.158, 21.705], [0.96, 6.796, 19.274], [0.296, 9.898, 16.747], [3.516, 6.006, 23.718], [3.619, 2.494, 19.221], [8.765, 8.408, 21.709], [5.268, 0.432, 21.901], [1.833, 6.047, 15.332], [0.008, 1.774, 20.01], [5.265, 5.682, 21.902], [6.227, 5.881, 17.166], [7.015, 9.818, 22.195], [3.967, 6.116, 15.441], [1.767, 7.153, 23.289], [4.346, 8.98, 18.239], [10.248, 9.47, 20.046], [10.333, 0.341, 18.55], [8.765, 0.431, 21.906], [4.987, 0.366, 18.249], [5.266, 1.903, 23.289], [0.05, 4.381, 19.943], [8.766, 1.904, 23.29], [5.265, 7.153, 23.291], [7.014, 6.007, 23.715], [8.194, 7.095, 19.139], [4.438, 2.009, 17.331], [4.072, 6.92, 18.46], [0.016, 0.756, 23.716], [1.767, 1.905, 23.288], [1.583, 7.608, 14.152], [8.68, 4.519, 17.934], [7.057, 3.877, 16.357], [7.014, 4.569, 22.19], [8.816, 9.39, 17.952], [0.017, 4.569, 22.19], [3.337, 8.936, 19.937], [7.284, 9.815, 20.029], [0.879, 2.054, 15.287], [0.11, 5.49, 17.967], [1.768, 5.683, 21.899], [1.565, 2.83, 19.462], [3.512, 8.447, 23.66], [8.765, 3.157, 21.707], [2.406, 2.299, 13.885], [0.554, 3.405, 17.71], [7.062, 4.543, 20.127], [8.783, 1.558, 18.193], [2.362, 5.348, 17.255], [0.16, 4.942, 15.758], [0.063, 9.99, 12.355], [8.634, 8.69, 19.76], [10.357, 3.232, 16.022], [7.041, 0.457, 18.222], [0.712, 9.095, 13.732], [9.714, 8.876, 14.64], [9.762, 8.425, 16.345], [5.337, 8.37, 12.022], [1.862, 10.359, 14.269], [2.501, 4.267, 14.28], [9.157, 1.776, 12.328], [1.71, 1.109, 18.102], [3.171, 9.213, 16.742], [8.704, 3.046, 15.609], [0.497, 7.188, 16.726], [7.239, 7.24, 17.598], [4.203, 5.696, 17.156], [4.491, 4.772, 13.719]]}, "run_times": ["melt and quench of 2 cells with the learned potential PET-MAD, 64 runs (167 atoms): 2,068 to 11,118 s each on 4 vCPUs (AMD EPYC, Intel Xeon).", "r²SCAN relaxation, 128 runs (167 atoms): 99 to 1,210 s each on 16 vCPUs (AMD EPYC, Intel Xeon).", "HSE06 single point, 4 runs (167 atoms): 429 to 736 s each on 16 vCPUs (AMD EPYC)."]}